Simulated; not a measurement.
{"formula": "CuGaSe2", "space_group": "I-42d", "property": "vacancy", "of": {"defect": "Se vacancy", "charge": 0}, "method": {"name": "r²SCAN supercell, relaxed in a fixed cell", "program": "dft", "known_error": "In 25 pure metals the vacancy's energy was 0.3 eV from the measured one on average and up to 1.1 eV off, and five vacancies other than O's in compounds with a gap were 0.2 to 1.1 eV too low; no alloy or metallic compound was checked, and of magnetic compounds only two oxides, whose O vacancies were 0.3 and 0.9 eV too high."}, "notes": ["It is in a supercell of 64 atoms that repeats every 11.2 Å.", "In the compound the chemical potential of Se is at most its element's, and wherever it is lower, the vacancy costs less by as much.", "Only the neutral defect was calculated, though in a crystal with a gap a charged one may cost less.", "The remaining notes are on the crystal's structure and ground state.", "r²SCAN puts Cu's and Ag's filled d levels too high, so such a compound's gap is typically 0.6 to 1.1 eV too narrow, and can close."], "structure": {"cell": {"a": 5.608, "c": 11.097}, "sites": [["Cu", "4a", 0, 0, 0], ["Ga", "4b", 0, 0, 0.5], ["Se", "8d", 0.2464, 0.25, 0.125]], "relaxed_in": "r²SCAN", "starting_structure": "a measured one from the Crystallography Open Database"}, "values": {"formation_energy_with_its_atom_put_in_its_element_eV": 2.89, "the_same_with_no_atom_moved_eV": 3.92, "element_as": "trigonal Se (space group P3_121)", "change_of_net_moment_muB": 0.0}, "ground_state": {"method": "r²SCAN", "program": "dft", "energy_above_hull_meV_per_atom": 0, "magnetic_order": "none"}, "notes_on_the_results": {"notes": ["Relaxing moves the nearest atoms: 2 Cu by 0.55 Å outwards on average; 2 Ga by 0.47 Å inwards on average. The distances that shorten by 0.4 Å or more, to under 3.6 Å, are 1 Ga–Ga from 3.94 to 2.80 Å, 2 Cu–Cu from 3.94 to 3.53 Å and 2 Cu–Ga from 3.97 to 3.55 Å.", "The crystal's gap in r²SCAN is 0.57 eV, and the vacancy leaves no level deep in it, and no free electrons or holes. Its filled levels lie in the valence band or near it, so any electrons that it frees have gone there.", "A learned potential (PET-OMat) gave DFT its first guess. It also pushed the atoms around this vacancy to look for other minima, and the lowest that it reached in that way led DFT to a higher form. From the undistorted crystal, DFT reached the same energy. Also relaxed: the same site from a pushed guess, 0.17 eV higher (its largest move is Cu's 0.98 Å and its tightest new contact is Cu–Cu at 2.47 Å)."]}, "run_times": {"this_property": ["The learned potential PET-OMat, relaxations of a supercell with a vacancy (63 atoms, 1 defect position): 42 s on 16 vCPUs (AMD EPYC).", "r²SCAN relaxation in a fixed cell, 4 runs (9 k-points): from 5.7 min (63 atoms, 4 steps) to 8.9 min (63 atoms, 5 steps) on 16 vCPUs, summing to 28 min.", "r²SCAN single point, 8 runs (63 atoms): from 44 s (9 k-points) to 4.8 min (9 k-points, spin-polarised) on 16 vCPUs (AMD EPYC), summing to 28 min.", "r²SCAN single point (8 atoms, 72 k-points): 7 s on 4 vCPUs (AMD EPYC).", "Together these used 15 vCPU-hours.", "Its runs, timed or not, include those on the perfect crystal, but not any shared ones behind its element's energy."]}}